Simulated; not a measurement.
{"formula": "Ta4Co5As5", "space_group": "I-4", "property": "point defect", "of": {"defect": "As vacancy", "site": ["As", "2c", 0, 0.5, 0.25]}, "method": {"name": "r²SCAN supercell at one k-point, searched from several starting structures in PBEsol, corrected for its size, and set against HSE06's band edges", "program": "VASP 6.6.1, with our DFT code for the band edges and the permittivity, and pydefect 0.10.1 for the correction"}, "notes": ["The remaining notes are on the crystal's structure and ground state.", "The gap in r²SCAN is typically 20 to 30% too narrow, by our tests."], "caution": "Some of these results are doubtful; see the notes after them.", "values": {"host_band_gap_eV": 1.89, "stable_charges": [1, 0, -1, -2], "further_charges_may_be_stable": true, "transition_levels": [{"charges": "+1/0", "above_valence_band_eV": 1.18, "below_conduction_band_eV": 0.7}, {"charges": "0/-1", "above_valence_band_eV": 1.36, "below_conduction_band_eV": 0.52}, {"charges": "-1/-2", "above_valence_band_eV": 1.59, "below_conduction_band_eV": 0.29}], "formation_energy_with_fermi_level_at_valence_band_top_eV": {"+1": 3.21, "0": 4.4, "-1": 5.76, "-2": 7.35}, "formation_energy_with_fermi_level_in_mid_gap_eV": 4.16, "growth_for_these_energies": {"favours_the_defect": "most", "chemical_potentials_from_elements_at_0_K_eV": {"As": -0.91}, "in_equilibrium_with": ["elemental Co", "solid TaCo from the Materials Project"]}, "opposite_growth": {"chemical_potentials_from_elements_at_0_K_eV": {"As": -0.34}, "in_equilibrium_with": ["solid CoAs₂ from the Materials Project", "solid TaAs from the Materials Project"], "adds_to_formation_energy_eV": 0.57}, "unpaired_electrons": {"+1": 0, "0": 1, "-1": null, "-2": null}, "capture_of_a_carrier": {"charge_before": 0, "captures": "hole", "zero_phonon_line_eV": 1.18, "relaxation_energy_eV": 0.08, "mean_phonon_energy_meV": null, "huang_rhys_factor": null, "classical_barrier_to_nonradiative_capture_eV": null, "emission_peak_if_radiative_eV": 1.11, "emission_width_at_300_K_eV": 0.15}}, "structure": {"cell": {"a": 8.854, "c": 5.656}, "sites": [["Ta", "8g", 0.0979, 0.2003, 0.2517], ["Co", "2a", 0, 0, 0], ["Co", "8g", 0.1061, 0.7095, 0.4876], ["As", "2c", 0, 0.5, 0.25], ["As", "8g", 0.0946, 0.2124, 0.7512]], "relaxed_in": "r²SCAN", "starting_structure": "a calculated one from the Open Quantum Materials Database"}, "ground_state": {"method": "r²SCAN", "program": "our DFT code", "energy_above_hull_meV_per_atom": 0, "magnetic_order": "none"}, "notes_on_the_results": {"notes": ["Charges from +3 to −3 were calculated, in a supercell of 56 atoms whose images lie 10.5 Å apart. There, at one mean-value k-point, away from Γ, VASP relaxed 18 defect structures with PBEsol, and then, with r²SCAN, the best at each charge that the defect held. A relaxation stops, often at its first step in the second functional, once it is predicted to gain under 4 meV more in the first or 8 meV in the second, and that gain is counted. One that runs out of steps may have up to 50 meV left. The size correction (after Kumagai and Oba) uses a static permittivity of 25. Of two sites it is on the one that is lowest at a charge of +1, by 0.05 eV in PBEsol. Its other charges were started only there, and on another site its levels may differ.", "Aligned by the mean electrostatic potential, HSE06's valence-band top lies 0.51 eV below r²SCAN's, and its conduction-band bottom 0.03 eV above r²SCAN's, whose gap is 1.34 eV with the supercell's settings. These values leave out spin–orbit coupling, which narrows the ground state's gap by 0.02 eV. Unless it is said below, a deep level stays put while those edges move, so its depth changes by that edge's shift.", "At a charge of −2 the electron has a wide orbital made of the band's own states, so that electron's energy is counted from the conduction-band bottom, and moves with it from r²SCAN to HSE06.", "At a charge of +1, its 4 nearest Co (at first 2.48 Å away) move by under 0.05 Å on average, and its 4 nearest Ta (at first 2.79 Å away) move by under 0.05 Å on average. At a charge of 0, with one unpaired electron and 48% of the atoms' spin on four Co, its 4 nearest Co (at first 2.48 Å away) move by under 0.05 Å on average, and its 4 nearest Ta (at first 2.79 Å away) move about 0.05 Å inwards. At a charge of −1, with two unpaired electrons and 34% of the atoms' spin on two Co, its 4 nearest Co (at first 2.48 Å away) move about 0.05 Å outwards, and its 4 nearest Ta (at first 2.79 Å away) move about 0.05 Å inwards. At a charge of −2, with one unpaired electron and 42% of the atoms' spin on two Co, its 4 nearest Co (at first 2.48 Å away) move about 0.05 Å outwards, and its 4 nearest Ta (at first 2.79 Å away) move about 0.1 Å inwards.", "At a charge of 0 the defect can capture a hole from the valence-band top, which frees 1.18 eV. The atoms then move, by 1.5 amu^½ Å in mass-weighted distance, and give 0.08 eV to phonons, so the emission peaks at 1.11 eV. Of that relaxation, 0.03 eV is the correction for the cell's size, mostly for the ions' polarisation beyond it. The motion and its forces are only those within the cell. They relax too little within the cell for the phonons' energy to be told from noise, but by a classical estimate the band is 0.15 eV wide at half its height at 300 K. As it came, that energy is 22 meV, for a Huang–Rhys factor of 3.5, which is only for information. The two states' parabolas cross 4.0 eV up, which is the classical barrier to capture without light. Any error in HSE06's gap passes into these energies. With so little relaxation the barrier can't be told from noise either. In our tests in GaN, this method's emission peaks were 0.15 to 0.9 eV too low.", "The spin isn't settled, since with no unpaired electrons the charge of −1 lies only about 0.05 eV higher than with two; and with three unpaired electrons the charge of −2 lies only about 0.01 eV higher than with one. This method has missed carriers that trap themselves on low-spin Co in its oxides, so it may miss one on Co here, and a level near a band edge may in truth be deeper. That near the conduction-band bottom, and at so high a charge, (−1/−2) may not lie in the gap at all, given the error of the correction for the cell's size.", "These further numbers aren't settled. A state at a charge of −3 isn't counted, since a carrier is too loosely held for this method to be trusted on its energy. If it is counted, then by r²SCAN's own states, at +1, 0, −1, −2 and −3, (−2/−3) lies 0.11 eV below the conduction-band bottom. A carrier in a wide orbital is counted from its band edge there, and moves with it from r²SCAN to HSE06. The energy of so spread an electron depends on the cell. At its one k-point, the perfect crystal's lowest empty level lies 0.01 eV above the conduction-band bottom.", "A separate search, for the crystal's doping limits, found this defect lower, with a formation energy at the valence-band top of 1.94 eV at a charge of +3, 5.41 eV at −1, 6.83 eV at −2, 8.53 eV at −3 and 10.42 eV at −4, though perhaps on another site. So a stable charge or a level may be missing or wrong here.", "The charges 0 and −1 are stable by 0.11 eV at most, which is within this method's error, so they may not all be stable. Each charge's spin was chosen at a k-point that splits degenerate levels, and in PBEsol unless another came close there, so a higher one may be the true one. HSE06 may make the gap of a non-magnetic compound of Co far too wide, as it does pyrite's by over 1 eV, so levels may lie nearer one edge or both than is given. The edges' error also passes into the formation energies of charged states, and of those with a shallow or localised carrier."], "on_the_method": {"known_error": "This sort of defect wasn't checked systematically, but donors' levels deeper than 0.1 eV were 0.4 eV from measured ones on average, and anion vacancies' 0.6 eV; formation energies were 0.5 eV off for Schottky and Frenkel pairs, nearly all in halides, and a like calculation of neutral oxygen vacancies was 0.8 eV off."}}, "run_times": {"this_property": ["Our DFT code, r²SCAN single point (14 atoms, 45 k-points): 15 s on 4 vCPUs (AMD EPYC).", "Our DFT code, HSE06 single point with band energies (14 atoms, 81 k-points, bands at 7 k-points): 3.9 min on 16 vCPUs (AMD EPYC).", "Our DFT code, r²SCAN single point with band energies (14 atoms, 5×5×5 k-mesh, bands at 4 k-points): 26 s on 4 vCPUs (AMD EPYC).", "Our DFT code, r²SCAN DFPT Γ-point phonons, permittivity and Born charges with their ground state (14 atoms, 96 k-points, further k-points of its own for the field's response): 77 s on 16 vCPUs (AMD EPYC).", "pydefect, finite-size charge corrections, 25 runs: 2 to 4 s each on 4 vCPUs (AMD EPYC), summing to 62 s.", "Its runs, timed or not, include those on the perfect crystal, and any on an element, but not those behind its hull of competing phases."]}}